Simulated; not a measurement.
{"formula": "Ni3(SeO3)3·H2O", "space_group": "P-1", "property": "relaxed structure and formation energy", "method": {"name": "r²SCAN+U (U = 2.4 eV on Ni)", "program": "dft", "known_error": "On oxides and halides with a U in our tests, it missed measured formation enthalpies by 0.03 eV per atom and volumes by 1% on average. Its competing phases and elements may have used any of our builds. Put on one zero, their energies agreed within 0.13 meV per atom in nine of ten, but about one magnetic run in fifty ended in another state."}, "notes": ["The hull is built from a list of measured and predicted phases of these elements, in the same method. Most of those were relaxed by a learned potential and then loosely by DFT, which in a few left the potential's cell as it was.", "The energies of the metals with a U, and of O₂, F₂ and Cl₂, each have a shift that is fitted to measured formation enthalpies.", "A label such as Ni1 counts that element's sites, in the structure's order.", "The formation energy is relative to Ni's fitted energy, H₂ molecules, trigonal Se and O₂'s fitted energy.", "Our list of phases has no other structure of this formula, so none was compared.", "Its gap is called direct or indirect in the zone of the magnetic cell, which is twice as large as the crystal's primitive cell and folds its bands.", "In our tests on oxides of divalent Mn or Ni, the gap in r²SCAN with a U was mostly too narrow, by up to 1.8 eV.", "r²SCAN+U can choose the wrong magnetic order, or give one to a crystal that really has none."], "caution": "Some of these results are doubtful; see the notes after them.", "values": {"formation_energy_eV_per_atom": -1.096, "energy_above_hull_meV_per_atom": 0, "band_gap_eV": 3.43, "gap_is_direct": false, "least_direct_gap_eV": 3.44, "density_g_per_cm3": 4.31, "volume_Å3_per_atom": 12.29, "magnetic_order": "antiferromagnetic", "kind_of_order_is_decided_in_this_method": false, "net_moment_μB_per_formula_unit": 0.0, "dimensions_of_bonding": 3, "is_polar": false, "nearest_neighbours_Å": {"H–O": 0.97, "Se–O": 1.67, "Ni–O": 1.99}, "neighbours": {"Ni1, Ni2 and Ni3": "6 O at 2.00 to 2.15 Å [NiO₆ octahedron, angles 73 to 101°]", "Ni4": "6 O at 1.99 to 2.30 Å [NiO₆ octahedron, uneven bonds, angles 71 to 108°]", "H1": "1 O at 0.99 Å, facing 1 O at 1.57 Å (O–H···O 170°)", "H2": "1 O at 0.97 Å, facing 1 O at 1.84 Å (O–H···O 158°)", "Se1, Se2 and Se3": "3 O at 1.67 to 1.75 Å [SeO₃ trigonal pyramid]", "O1": "1 Se at 1.75 Å and 3 Ni (2 at 2.15 and 1 at 2.30 Å)", "O2, O3, O4, O6, O7 and O8": "1 Se at 1.71 to 1.73 Å and 2 Ni at 2.00 to 2.15 Å", "O5": "1 Se at 1.67 Å and 1 Ni at 2.03 Å (Se–O–Ni 140°)", "O9": "2 H at 0.97 and 0.99 Å (109° apart) and 1 Ni at 2.00 Å", "O10": "1 H at 1.57 Å (bonded to another atom), 1 Se at 1.70 Å and 1 Ni at 1.99 Å (Se–O–Ni 125°)"}, "shortest_distances_of_other_pairs_Å": {"Ni–Ni": 3.12}, "lowest_mixture_of_other_formulas": [{"formula": "NiSeO3", "space_group": "C2/c", "share_of_atoms": 0.694, "formation_energy_eV_per_atom": -1.089, "structure_is_from": "the Materials Project"}, {"formula": "NiSeO3·2H2O", "space_group": "P2_1/c", "share_of_atoms": 0.306, "formation_energy_eV_per_atom": -1.107, "structure_is_from": "the Materials Project"}], "energy_above_that_mixture_meV_per_atom": -2}, "measured": ["Measured at an unlisted temperature: a = 7.986 Å, b = 8.133 Å, c = 8.422 Å, α = 69.50°, β = 62.50° and γ = 67.64° (Monatshefte für Chemie 122, 585, 1991; COD 1540851). The relaxed volume is 0.9% larger. In the measured cell, the relaxed fractional coordinates put every atom but H within 0.03 Å of its measured place, and every H within 0.26 Å. A measured place of H is often rough, above all where it was found with X-rays, which hardly see H and put it too near the atom that it is bonded to.", "The measured magnetic order is antiferromagnetic, at 2 K, by neutron diffraction, on a powder (Taddei et al., arXiv:1910.08175, 2019).", "The measured Weiss temperature is −85 K, from a fit above 100 K, by magnetic susceptibility (Taddei et al., arXiv:1910.08175, 2019).", "A real order can be non-collinear, or repeat over a longer distance than any of the few arrangements that are calculated.", "Measured: volume 12.18 Å³/atom (diffraction)."], "structure": {"cell": {"a": 8, "b": 8.17, "c": 8.43, "alpha": 69.49, "beta": 62.62, "gamma": 67.87}, "sites": [["Ni", "1a", 0, 0, 0], ["Ni", "1h", 0.5, 0.5, 0.5], ["Ni", "2i", 0.1523, 0.5374, 0.3008], ["Ni", "2i", 0.2103, 0.3669, 0.8898], ["H", "2i", 0.4406, 0.3132, 0.0919], ["H", "2i", 0.4633, 0.6217, 0.8189], ["Se", "2i", 0.0676, 0.7368, 0.7363], ["Se", "2i", 0.2981, 0.1702, 0.5605], ["Se", "2i", 0.3246, 0.8297, 0.2027], ["O", "2i", 0.0373, 0.4462, 0.1701], ["O", "2i", 0.0503, 0.1914, 0.0623], ["O", "2i", 0.096, 0.3276, 0.5252], ["O", "2i", 0.1983, 0.7873, 0.1106], ["O", "2i", 0.2091, 0.0161, 0.7437], ["O", "2i", 0.2925, 0.6049, 0.7399], ["O", "2i", 0.306, 0.6372, 0.3768], ["O", "2i", 0.364, 0.2906, 0.6456], ["O", "2i", 0.4138, 0.3757, 0.1863], ["O", "2i", 0.4445, 0.2244, 0.9523]], "relaxed_in": "r²SCAN+U (U = 2.4 eV on Ni)", "before_relaxation": {"source": "a measured one from the Crystallography Open Database", "space_group": "P-1", "cell": {"a": 7.986, "b": 8.133, "c": 8.422, "alpha": 69.5, "beta": 62.5, "gamma": 67.64}, "sites": [["Ni", "1a", 0, 0, 0], ["Ni", "1h", 0.5, 0.5, 0.5], ["Ni", "2i", 0.1533, 0.538, 0.3001], ["Ni", "2i", 0.211, 0.3656, 0.8895], ["H", "2i", 0.454, 0.328, 0.079], ["H", "2i", 0.461, 0.655, 0.816], ["Se", "2i", 0.0662, 0.7366, 0.7366], ["Se", "2i", 0.2983, 0.1697, 0.5602], ["Se", "2i", 0.3241, 0.8307, 0.2027], ["O", "2i", 0.0379, 0.4467, 0.1696], ["O", "2i", 0.0504, 0.1903, 0.0616], ["O", "2i", 0.0984, 0.3262, 0.5245], ["O", "2i", 0.198, 0.7879, 0.111], ["O", "2i", 0.2098, 0.0161, 0.7416], ["O", "2i", 0.2918, 0.6054, 0.7386], ["O", "2i", 0.3067, 0.6387, 0.3754], ["O", "2i", 0.3638, 0.2902, 0.6435], ["O", "2i", 0.4157, 0.3772, 0.1838], ["O", "2i", 0.4454, 0.2219, 0.9514]]}}, "notes_on_the_results": {"notes": ["DFT reaches this structure both by itself and after a learned potential has taken the relaxation's first steps. No distortion of lower symmetry was looked for, except any that an order of spins or orbitals brings, so the crystal may be unstable against one.", "Through its 6 O, each Ni shares edges with 0 to 2 Ni and 0 to 2 Se, and corners with 2 to 4 Ni (Ni–O–Ni 116 to 129°) and 2 to 6 Se. Through its 3 O, Se1 shares edges with 2 Ni, and corners with 3 Ni. Through its 3 O, Se2 shares corners with 5 Ni. Through its 3 O, Se3 shares an edge with 1 Ni, and corners with 3 Ni.", "The relaxed crystal is itself among the listed phases, one from the Materials Project, and the Materials Project or the COD lists a sample in its space group.", "The magnetic order is undecided, since the lowest states are too close to rank with confidence.", "In rougher runs, whose k-points may differ, another magnetic order lies only 1.2 meV per Ni above the one that is given, and has a gap in r²SCAN+U that is about 0.3 eV narrower.", "Occupations of the d shells' natural orbitals, out of 1 for each spin, with U = 2.4 eV on Ni: Ni1, majority 1.00 × 3, 0.99 × 2 and minority 1.00 × 2, 0.99, 0.13, 0.12; Ni2, majority 1.00 × 3, 0.99 × 2 and minority 1.00 × 2, 0.99, 0.15, 0.11; Ni3, majority 1.00 × 3, 0.99 × 2 and minority 1.00 × 3, 0.14, 0.12; Ni4, majority 1.00 × 3, 0.99 × 2 and minority 1.00 × 2, 0.99, 0.14, 0.13."]}, "run_times": {"relaxation_and_ground_state": ["The learned potential PET-OMat, first guess at the structure, which DFT may not use (36 atoms): 13 s on 4 vCPUs (AMD EPYC).", "r²SCAN+U single point, 57 runs: from 10 s (36 atoms, 3×3×3 k-mesh, light settings) to 2.3 min (36 atoms, 96 k-points, spin-polarised) on 16 vCPUs (AMD EPYC), summing to 27 min.", "r²SCAN+U relaxation, 2 runs (36 atoms, 3×3×3 k-mesh, spin-polarised): 40 s (7 steps) and 52 s (8 steps) on 16 vCPUs (AMD EPYC).", "r²SCAN+U single point with band energies, 2 runs (72 atoms, 48 k-points, spin-polarised): 3.7 min (bands at 75 k-points) and 3.7 min (bands at 82 k-points) on 16 vCPUs (AMD EPYC).", "Together these used 9.5 vCPU-hours."]}}